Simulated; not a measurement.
{"formula": "CaSe", "space_group": "Fm-3m", "property": "the band gap in LAK, TASK, mTASK or HLE17, semilocal stand-ins for a hybrid", "method": {"name": "a meta-GGA made for gaps, starting from the crystal as relaxed in r²SCAN+rVV10", "program": "VASP 6.6.1", "settings": {"functional": "TASK"}, "run_in": "TASK", "in_general": "Each meta-GGA is self-consistent on the ground state's structure and magnetic order, without spin–orbit coupling. In our tests against measured gaps, mean errors for s–p semiconductors and wide-gap insulators were: TASK +0.1 and −0.5 eV, mTASK +0.4 and +0.5, LAK −0.2 and −2.4, HLE17 −0.3 and −1.7, and r²SCAN −0.6 and −2.5. All were low for oxides with empty d shells, and TASK averaged −0.7 in oxides and fluorides. VASP gives the levels, and our own scripts find the band edges. Any check in GPAW calls Libxc through a wrapper of our own for LAK and HLE17, and makes some of its PAW files afresh."}, "structure": {"cell": {"a": 5.909}, "sites": [["Ca", "4a", 0, 0, 0], ["Se", "4b", 0.5, 0.5, 0.5]], "relaxed_in": "r²SCAN+rVV10", "starting_structure": "a measured one from the Crystallography Open Database"}, "values": {"band_gap_in_TASK_in_eV": 3.41, "excess_of_the_least_direct_gap_over_the_band_gap_in_TASK_in_eV": 0.96}, "notes_on_the_results": {"notes": ["Band gap in TASK, by VASP, on the structure that r²SCAN+rVV10 gave: 3.41 eV, indirect, from Γ to X. The least direct gap is 4.36 eV, at X.", "Band gap in r²SCAN+rVV10 itself, by our DFT code in the ground state: 2.45 eV, indirect, from Γ to X."]}, "run_times": {"this_calculation": ["VASP, TASK ground state and band-edge search (2 atoms, 6×6×6 k-mesh): 23 s on 16 vCPUs (AMD EPYC)."]}}